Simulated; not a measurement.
{"formula": "C6H4N2O4", "space_group": "P2_1/c", "property": "effective masses", "method": {"name": "r²SCAN+rVV10 without spin–orbit coupling or phonons, as the bare bands' conductivity masses, averaged over each edge's carriers at 300 K", "program": "The DFT code and BoltzTraP2 26.3.1"}, "notes": ["A carrier's mass is the harmonic mean over directions.", "The distance to the next band is the least at one k-point, among the states within 0.1 eV of the edge.", "Values are capped at 50 mₑ. A heavier mass is only rough, and the interpolation's noise can make it far too light.", "Coordinates of k are in the reciprocal axes of the conventional cell.", "The remaining notes are on the crystal's structure and ground state.", "In a crystal of molecules, the gap in r²SCAN+rVV10 was typically 35 to 45% narrower than by G₀W₀ in our tests."], "caution": "Some of these results are doubtful; see the notes after them.", "structure": {"cell": {"a": 5.616, "b": 5.323, "c": 11.836, "beta": 115.97}, "sites": [["C", "4e", 0.0237, 0.1928, 0.4314], ["C", "4e", 0.2256, 0.589, 0.1038], ["C", "4e", 0.2499, 0.109, 0.5337], ["H", "4e", 0.3951, 0.6599, 0.1845], ["H", "4e", 0.4388, 0.1989, 0.5583], ["O", "4e", 0.1539, 0.5037, 0.7225], ["O", "4e", 0.2727, 0.0317, 0.8766], ["N", "4e", 0.0496, 0.0994, 0.8564]], "relaxed_in": "r²SCAN+rVV10", "starting_structure": "a measured one from the Crystallography Open Database"}, "values": {"electron_mass_mₑ": 3.0, "electron_masses_by_direction_mₑ": {"along b": 1.4, "along a": 3.7, "normal to the ab plane": "over 50"}, "electron_density_of_states_mass_mₑ": 6.3, "effective_density_of_conduction_states_at_300_K_per_cm3": 4e+20, "conduction_bottom_at": "zone-boundary point k = (0.5, 0.5, −0.5)", "distance_to_the_next_conduction_band_eV": 0.0, "hole_mass_mₑ": 6.9, "hole_masses_by_direction_mₑ": {"along a": 2.6, "along b": 31, "normal to the ab plane": 43}, "hole_density_of_states_mass_mₑ": 12, "effective_density_of_valence_states_at_300_K_per_cm3": 1e+21, "valence_top_at": "near k = (0.5, 0.33, 0)", "distance_to_the_next_valence_band_eV": 0.0}, "ground_state": {"method": "r²SCAN+rVV10", "program": "dft", "energy_above_hull_meV_per_atom": 597, "magnetic_order": "none"}, "notes_on_the_results": {"notes": ["Electrons, whose edge lies at the zone-boundary point k = (0.5, 0.5, −0.5): 1.36 mₑ along b, 3.71 along a and 150 normal to the ab plane, with a harmonic mean of 2.97. Their density-of-states mass, with all bands and valleys, is 6.29 mₑ. Two bands meet at the edge, to within 5 meV.", "HSE06 puts the valence top at zone-boundary point k = (0.5, 0, 0), so the holes' masses may differ from these."], "on_the_method": {"known_error": "We have no test on crystals of molecules or on bands as narrow as its holes', whose masses depend strongly on the functional, and whose real carriers often hop as small polarons."}}, "run_times": {"this_property": ["r²SCAN+rVV10 single point with band energies, 6 runs (32 atoms, 36 k-points): from 5 s (bands at 1 k-point) to 43 s (bands at 320 k-points) on 16 vCPUs, summing to 1.7 min.", "BoltzTraP2, band interpolation and Boltzmann transport (32 atoms, 8 bands, 540 irreducible k-points): 7 s on 4 vCPUs (AMD EPYC).", "Together these used 28 vCPU-minutes."]}}